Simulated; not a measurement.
{"formula": "Li2GaBS4", "space_group": "I-4", "property": "relaxed structure and formation energy", "method": {"name": "r²SCAN", "program": "dft", "known_error": "On compounds other than oxides and halides in our tests, it missed measured formation enthalpies by 0.06 eV per atom and volumes by 1.6% on average. Its competing phases and elements may have used any of our builds. Put on one zero, their energies agreed within 0.13 meV per atom in nine of ten, but about one magnetic run in fifty ended in another state."}, "notes": ["A learned potential took the relaxation's first steps, and DFT finished it. No distortion of lower symmetry was looked for, except any that an order of spins or orbitals brings, so the crystal may be unstable against one.", "The hull is built from a list of measured and predicted phases of these elements, in the same method. Most of those were relaxed by a learned potential and then loosely by DFT, which in a few left the potential's cell as it was.", "A label such as Li1 counts that element's sites, in the structure's order.", "Our list of phases has no other structure of this formula, so none was compared.", "The gap in r²SCAN is typically 20 to 30% too narrow, by our tests."], "structure": {"cell": {"a": 5.475, "c": 9.297}, "sites": [["Li", "2a", 0, 0, 0], ["Li", "2c", 0, 0.5, 0.25], ["Ga", "2b", 0, 0, 0.5], ["B", "2d", 0, 0.5, 0.75], ["S", "8g", 0.2021, 0.283, 0.6356]], "relaxed_in": "r²SCAN", "before_relaxation": {"source": "a calculated one from the Alexandria database", "space_group": "I-4", "cell": {"a": 5.505, "c": 9.366}, "sites": [["Li", "2a", 0, 0, 0], ["Li", "2c", 0, 0.5, 0.25], ["Ga", "2b", 0, 0, 0.5], ["B", "2d", 0, 0.5, 0.75], ["S", "8g", 0.2021, 0.2842, 0.6365]]}}, "values": {"formation_energy_eV_per_atom": -1.042, "energy_above_hull_meV_per_atom": 16, "cohesive_energy_eV_per_atom": 4.04, "band_gap_eV": 3.45, "gap_is_direct": true, "least_direct_gap_eV": 3.45, "density_g_per_cm3": 2.65, "volume_Å3_per_atom": 17.41, "magnetic_order": "none", "dimensions_of_bonding": 3, "is_polar": false, "nearest_neighbours_Å": {"B–S": 1.94, "Ga–S": 2.28, "Li–S": 2.38}, "neighbours": {"Li1": "4 S at 2.38 Å [LiS₄ tetrahedron, angles 106 to 116°]", "Li2": "4 S at 2.49 Å [LiS₄, with angles of 101 and 129°]", "Ga": "4 S at 2.28 Å [GaS₄ tetrahedron]", "B": "4 S at 1.94 Å", "S": "1 B at 1.94 Å, 1 Ga at 2.28 Å and 2 Li at 2.38 and 2.49 Å"}, "shortest_distances_of_other_pairs_Å": {"Li–Li": 3.59, "Li–Ga": 3.59}, "lowest_mixture_of_other_formulas": [{"formula": "LiGaS2", "space_group": "Pna2_1", "share_of_atoms": 0.5, "formation_energy_eV_per_atom": -1.193, "structure_is_from": "the Materials Project"}, {"formula": "Li5B7S13", "space_group": "Cc", "share_of_atoms": 0.391, "formation_energy_eV_per_atom": -0.849, "structure_is_from": "the Materials Project"}, {"formula": "Li3BS3", "space_group": "Pnma", "share_of_atoms": 0.109, "formation_energy_eV_per_atom": -1.179, "structure_is_from": "the Materials Project"}], "energy_above_that_mixture_meV_per_atom": 16}, "notes_on_the_results": {"notes": ["Through its 4 S, each Li shares corners with 4 Li (Li–S–Li 95°), 4 Ga and 4 B. Through its 4 S, Ga shares corners with 8 Li and 4 B. Through its 4 S, B shares corners with 8 Li and 4 Ga.", "The formation energy is relative to bcc Li, α-Ga, α-rhombohedral B and orthorhombic S₈.", "No moments survive from a start with parallel spins.", "The band gap is direct, at Γ."]}, "run_times": {"relaxation_and_ground_state": ["The learned potential PET-MAD, first guess at the structure, which DFT may not use (8 atoms): 14 s on 4 vCPUs (AMD EPYC).", "r²SCAN single point, 2 runs (8 atoms): 7 s (75 k-points, spin-polarised) and 9 s (256 k-points) on 4 vCPUs (Intel Xeon).", "r²SCAN relaxation (8 atoms, 75 k-points, 5 steps): 10 s on 4 vCPUs (Intel Xeon).", "r²SCAN single point with band energies, 2 runs (8 atoms, 75 k-points): 6 s (bands at 3 k-points) and 9 s (bands at 80 k-points) on 4 vCPUs.", "Together these used 3.7 vCPU-minutes."]}}